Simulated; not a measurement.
{"formula": "RbMgPO4", "space_group": "Pnma", "property": "surface energy and band edges", "of": {"face": "(1 0 1)", "termination": "Rb, with O at 0.95 Å and RbMgPO2 at 2.37 Å beneath it as cut"}, "method": {"name": "r²SCAN on a slab", "program": "dft"}, "notes": ["The cut isn't flat, but goes round some atoms.", "The cut breaks 16.7 Rb–O (2.95 to 3.64 Å) and 2.8 Mg–O (1.91 Å) bonds per nm², for the two new faces together.", "The slab is bare and stoichiometric. A learned potential (PET-OMat) chose its cut and starting positions, from which r²SCAN relaxed it.", "The remaining notes are on the crystal's structure and ground state.", "A real form can lie above another if it is made at high pressure or temperature. DFT can also misrank two forms, as r²SCAN puts rutile above anatase, and hcp Co above bcc.", "The gap in r²SCAN is typically 20 to 30% too narrow, by our tests."], "caution": "Some of these results are doubtful; see the notes after them.", "structure": {"cell": {"a": 8.652, "b": 5.536, "c": 9.628}, "sites": [["Rb", "4c", 0.0269, 0.25, 0.1825], ["Mg", "4c", 0.33, 0.25, 0.8971], ["P", "4c", 0.2232, 0.25, 0.56], ["O", "4c", 0.0487, 0.25, 0.5812], ["O", "4c", 0.3091, 0.25, 0.6992], ["O", "8d", 0.2262, 0.5247, -0.023]], "relaxed_in": "r²SCAN", "starting_structure": "a calculated one from the Materials Project", "slab": {"atoms": 56, "thickness_A": 12.9, "surface_cell": {"a": 5.54, "b": 12.94, "gamma": 90.0}}}, "values": {"surface_energy_J_per_m2": null, "ionisation_energy_eV": null, "electron_affinity_eV": null}, "ground_state": {"method": "r²SCAN", "program": "dft", "energy_above_hull_meV_per_atom": 13, "magnetic_order": "none"}, "notes_on_the_results": {"notes": ["More than 3.5 Å below the face, neighbouring atoms move 0.9 Å against each other as the slab relaxes, so it may no longer be a piece of this crystal. So its figures are unreliable, and none is given as a value.", "The remaining notes are on the crystal's structure and ground state.", "The crystal's relaxation moved far from the starting structure.", "The crystal lies 13 meV per atom above another structure of this formula, one from the Materials Project in space group Pna2_1."], "on_the_method": {"known_error": "None applies, since it gives no value."}}, "run_times": {"this_property": ["The learned potential PET-OMat, first guess at the structure, which DFT may not use (28 atoms): 12 s on 4 vCPUs (AMD EPYC).", "The learned potential PET-OMat, screening and relaxations of candidate slabs, 3 runs (at most 128 atoms): from 9.1 min (1 face) to 29 min (13 faces) on 16 vCPUs (AMD EPYC), summing to 52 min.", "r²SCAN relaxation in a fixed cell, 4 runs (6 k-points, cell with vacuum): from 22 s (56 atoms, 6 steps) to 71 s (84 atoms, 9 steps) on 16 vCPUs, summing to 2.9 min.", "r²SCAN relaxation in a fixed cell (56 atoms, 6 k-points, cell with vacuum, 9 steps): 5 s on one H100 GPU.", "r²SCAN single point, 6 runs: from 14 s (28 atoms, 36 k-points) to 86 s (56 atoms, 12 k-points, cell with vacuum) on 4 vCPUs, summing to 3.9 min.", "r²SCAN single point, 3 runs (cell with vacuum): from 22 s (56 atoms, 6 k-points) to 37 s (84 atoms, 12 k-points) on 16 vCPUs, summing to 84 s.", "r²SCAN single point with band energies, 2 runs (84 atoms, 12 k-points, cell with vacuum): 58 s (bands at 18 k-points) and 2.9 min (bands at 22 k-points) on 16 vCPUs (Intel Xeon).", "r²SCAN single point with band energies, 2 runs (28 atoms, bands at 1 k-point): 11 s (18 k-points) and 12 s (16 k-points) on 4 vCPUs (AMD EPYC).", "HSE06 single point, 2 runs: 14 s (28 atoms, 18 k-points) and 83 s (56 atoms, 6 k-points, cell with vacuum) on 16 vCPUs (AMD EPYC).", "Together these used 17 vCPU-hours and 5 s of an H100.", "These runs were for 3 cuts of its faces together."]}}